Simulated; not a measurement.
{"formula": "TiTaC2", "space_group": "P4/mmm", "property": "electric field gradients and quadrupole couplings", "method": {"name": "r²SCAN", "program": "dft", "known_error": "In our tests on 74 crystals, 83 quadrupole couplings of various elements lay typically 10% from the measured ones, and within 25% four times in five, though small ones can be far off."}, "notes": ["The gradients are for atoms at rest. Vzz is the tensor's principal value of largest size. A coupling is the size of eQVzz/h, for the isotope's tabulated quadrupole moment Q (Stone, IAEA, INDC(NDS)-0833, 2021). A site's number counts its element's sites in the structure's order.", "Spin–orbit coupling is left out, which can move the gradients at and beside Ta. In our tests it moved some heavy elements' by next to nothing, and Bi's in Bi₂Se₃ by over half."], "caution": "Some of these results are doubtful; see the notes after them.", "structure": {"cell": {"a": 3.115, "c": 4.391}, "sites": [["Ti", "1a", 0, 0, 0], ["Ta", "1d", 0.5, 0.5, 0.5], ["C", "1b", 0, 0, 0.5], ["C", "1c", 0.5, 0.5, 0]], "relaxed_in": "r²SCAN", "starting_structure": "an ordered model of a disordered alloy, made by putting other elements into a structure from the Materials Project or the Crystallography Open Database and relaxing it with the learned potential PET-OMat"}, "values": {"sites": {"Ti": {"Vzz_1e21_V_per_m2": -0.05, "asymmetry": 0.0, "Vzz_axis": "along c (towards a neighbouring C)", "isotope": "49Ti", "quadrupole_coupling_size_MHz": 0.283, "highest_NQR_line_MHz": 0.061}, "Ta": {"Vzz_1e21_V_per_m2": -3.25, "asymmetry": 0.0, "isotope": "181Ta", "quadrupole_coupling_size_MHz": 249, "highest_NQR_line_MHz": 53.4}, "C1": {"Vzz_1e21_V_per_m2": 0.38, "asymmetry": 0.0}, "C2": {"Vzz_1e21_V_per_m2": -0.55, "asymmetry": 0.0}}}, "ground_state": {"method": "r²SCAN", "program": "dft", "energy_above_hull_meV_per_atom": 0, "magnetic_order": "none"}, "notes_on_the_results": {"notes": ["At Ta, C1 and C2, a coarser mesh of k-points may change the gradient by up to a quarter, or by 0.04 × 10²¹ V/m² where it is small."]}, "run_times": {"this_property": ["r²SCAN single point with electric field gradients (4 atoms, 22,500 k-points): 7 s on 16 vCPUs (AMD EPYC).", "r²SCAN single point with electric field gradients (4 atoms, 8,788 k-points): 13 s on 4 vCPUs (AMD EPYC).", "Together these used 2.7 vCPU-minutes."]}}